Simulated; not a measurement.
{"film": "amorphous In–Ga oxide (In:Ga = 2:1)", "defect": "an oxygen vacancy", "method": "Plane-wave PAW DFT in VASP 6.6.1, with the potentials In_d, Ga_d_GW, Zn, O and H, at 450 eV, in a periodic amorphous cell of about 72 metal atoms, made self-consistent at the one k-point (¼, ¼, ¼). Each run begins with a rough one in PBEsol, which in a charged cell gives a BRMIX warning, as it starts from neutral atoms. Every run is a single point at a structure that r²SCAN relaxed in our DFT code, in a cell that a learned potential had quenched. A defect's structure is a minimum from a search about one site. It needn't be the lowest there, nor its charge the stable one. The cell has one defect for about 100 O, and a uniform background cancels any charge. Its O are matched to the perfect film's by the least movement, which also names any vacant site, and a distance from the defect is from the nearest of that site and its H. r²SCAN and LAK are meta-GGAs, and HSE06 is a screened hybrid. A hyperfine coupling, as ESR or ENDOR sees it, is between the cell's one unpaired electron and a nucleus, with the atoms at rest, scalar relativity and no spin–orbit coupling. It has an isotropic (Fermi contact) part and a dipolar one, and its principal values include both. The core's polarisation is included for O, and left out for the metals. The nuclear g-factors are 5.586 for ¹H, −0.758 for ¹⁷O, 1.231 for ¹¹⁵In, 1.344 for ⁶⁹Ga and 0.350 for ⁶⁷Zn, from PySCF's table. An atom's spin is that within its own sphere, so the atoms' spins add up to less than one, and H's small sphere holds only about 37% of a neutral H atom's. The spread is the share of the atoms over which the spin lies, by the participation ratio of their spins' sizes. The pattern's standard deviation is that in field of all the ESR lines together, resolved splittings included, from the couplings of all the cell's In, Ga and H, taken as those isotopes, over all directions, at a g of 2 and in a much greater field. It isn't one line's width, and where one nucleus gives most of it, ESR may see separate lines. In, Ga and Zn count as bonded to O within 2.65, 2.35 and 2.5 Å, and to H within 2.45, 2.2 and 2.25, and H to O within 1.3.", "film's_making": "The film is modelled by 8 cubic, periodic and stoichiometric cells of 180 atoms, with no surface and no hydrogen of their own. A learned potential cooled each from a melt, at 10 K/ps from 1,900 to 700 K, at no pressure. r²SCAN relaxed the cells to zero pressure, though a cube keeps a shear stress of about 1 GPa, and aged them: it put a vacancy (neutral, and +2) or a proton at each O, or a hydride beside each metal atom, relaxed, undid that and relaxed again, and kept any form that was over 0.04 eV lower with no O–O or metal–metal bond. A wider search can still find lower ones. A sputtered or ALD film isn't made so, and its structure may differ.", "known_errors": "Such a form is almost never the stable one, and many sites have none. Of about 2,100, 99% lay over the mean of the two neighbouring charges in HSE06, and a neutral H atom by 1.7 to 3.2 eV. In eight small radicals in r²SCAN, each element's largest principal values were on average within 3% of those of PySCF with all electrons. In another, whose spin lies in a p orbital of O, r²SCAN's isotropic part there was 50% too large, and HSE06's 4%. At a Zn with spin in its d shell, the core's term that is left out can exceed the isotropic coupling. In six defects' cells in r²SCAN, four k-points moved the largest isotropic coupling by at most 3%, though in three the gap closed, so a larger cell, which wasn't tried, might not hold the electron so. LAK's and HSE06's values are at r²SCAN's structure, and would differ at their own. No second code has repeated a film.", "lab_check": "Against the largest principal values at ten nuclei, of interstitial Zn in ZnSe, H in CaF₂, muonium in MgO and the radicals ZnH, GaO and InO, HSE06's median miss was 5%, with eight within 30%, which passes our bars of 15% and three quarters. r²SCAN's was 5%, and LAK's 6%. But the only Ga and In among them, in GaO and InO, were 46 and 68% too small in HSE06, 30 and 44% in r²SCAN, and 10 and 12% in LAK. We found no measured coupling of a vacancy, or in a film.", "series": "Hyperfine couplings: oxygen vacancies in amorphous In–Ga oxide (In:Ga = 2:1)", "cell": {"name": "cell 6, site 137", "atoms_with_no_defect": "In48 Ga24 O108", "side_Å": 13.28, "film's_density_g/cm³": 6.44}, "charge": "+1", "metals_about_the_vacant_site_in_the_perfect_film": "In2Ga", "atoms_within_4_Å_of_the_defect_or_described_below,_by_their_numbers_in_this_cell,_xyz_in_Å": "the vacant site: 0.00 0.00 0.00; Ga 55: 0.55 -1.35 1.26; In 14: 0.08 1.91 0.62; O 161: 2.25 1.15 -0.15; In 28: 1.46 0.86 -2.04; O 149: 0.48 -2.86 0.25; O 123: 0.09 2.55 -1.40; O 156: -0.04 -0.19 -2.92; O 154: -0.75 -1.55 2.52; O 122: -2.07 2.26 0.27; O 100: 2.31 -1.35 -1.56; O 167: 2.28 -1.11 1.81; O 138: -0.17 1.61 2.66; In 47: -1.90 -0.97 -2.56; O 129: -3.13 -1.31 -0.89; O 124: -2.59 1.08 -2.13; In 31: 3.46 -0.71 0.12; In 6: -3.58 0.67 -0.32; In 1: 1.10 -3.08 -1.71; In 45: -1.83 0.12 3.26; O 98: -3.46 -0.10 1.73; O 126: 1.50 3.39 1.34; In 11: 3.05 -2.65 3.02; In 34: 1.48 3.98 -1.96", "about_this_form": ["In r²SCAN this form's highest filled level lies over the conduction edge or within 0.6 eV of it, so in a larger cell the band may take its electrons."], "electrons": "one more than O²⁻, OH⁻, H⁻ and H₂ need", "spin's_spread": {"r²SCAN": 0.052, "LAK": 0.053, "HSE06": 0.045}, "atom_with_the_most_spin_in_its_sphere": {"r²SCAN": "Ga 55", "LAK": "Ga 55", "HSE06": "Ga 55"}, "nuclei,_which_are_any_H_and_the_atoms_with_the_most_spin_or_contact_density": [{"nucleus": "⁶⁹Ga of atom 55", "neighbours": "O at 1.81, 1.82 and 1.84 Å; nearest metal In at 3.20 Å", "from_the_defect_Å": 1.93, "in_the_perfect_film": "O at 1.82, 1.84, 1.84 and 1.86 Å; nearest metal Ga at 3.24 Å", "moved_from_there_Å": 0.14, "spin_in_s,_p_and_d": {"r²SCAN": "0.061 0.081 0.009", "LAK": "0.061 0.080 0.009", "HSE06": "0.061 0.082 0.011"}, "isotropic_coupling_MHz": {"r²SCAN": 1161, "LAK": 1183, "HSE06": 1134}, "principal_values_MHz": {"r²SCAN": [1106, 1108, 1269], "LAK": [1124, 1125, 1300], "HSE06": [1078, 1080, 1243]}}, {"nucleus": "¹¹⁵In of atom 14", "neighbours": "O at 2.08, 2.12, 2.17, 2.21 and 2.42 Å; nearest metal In at 3.18 Å", "from_the_defect_Å": 2.01, "in_the_perfect_film": "O at 2.07, 2.11, 2.13, 2.13 and 2.19 Å; nearest metal In at 3.09 Å", "moved_from_there_Å": 0.2, "spin_in_s,_p_and_d": {"r²SCAN": "0.033 0.032 0.010", "LAK": "0.032 0.034 0.009", "HSE06": "0.039 0.034 0.010"}, "isotropic_coupling_MHz": {"r²SCAN": 992, "LAK": 902, "HSE06": 1082}, "principal_values_MHz": {"r²SCAN": [951, 954, 1070], "LAK": [858, 861, 987], "HSE06": [1038, 1040, 1169]}}, {"nucleus": "¹⁷O of atom 138", "neighbours_(and_how_many_O_each_metal_has)": "Ga at 2.01 Å (4 O), In at 2.08 Å (5 O), In at 2.22 Å (6 O), In at 2.31 Å (6 O)", "from_the_defect_Å": 3.12, "in_the_perfect_film": "Ga at 2.00 Å (4 O), In at 2.07 Å (5 O), In at 2.20 Å (6 O), In at 2.29 Å (6 O)", "moved_from_there_Å": 0.06, "spin_in_s,_p_and_d": {"r²SCAN": "0.005 0.047 0.000", "LAK": "0.005 0.050 0.000", "HSE06": "0.005 0.046 0.000"}, "isotropic_coupling_MHz": {"r²SCAN": -43.3, "LAK": -45.0, "HSE06": -45.2}, "principal_values_MHz": {"r²SCAN": [-34.1, -34.4, -61.6], "LAK": [-35.9, -36.2, -63.0], "HSE06": [-35.9, -36.0, -63.7]}}, {"nucleus": "¹⁷O of atom 161", "neighbours_(and_how_many_O_each_metal_has)": "In at 2.07 Å (6 O), In at 2.20 Å (6 O), In at 2.24 Å (6 O), In at 2.42 Å (5 O)", "from_the_defect_Å": 2.53, "in_the_perfect_film": "In at 2.05 Å (6 O), In at 2.08 Å (6 O), In at 2.15 Å (6 O)", "moved_from_there_Å": 0.39, "spin_in_s,_p_and_d": {"r²SCAN": "0.006 0.044 0.000", "LAK": "0.006 0.046 0.000", "HSE06": "0.007 0.041 0.000"}, "isotropic_coupling_MHz": {"r²SCAN": -56.6, "LAK": -58.0, "HSE06": -60.9}, "principal_values_MHz": {"r²SCAN": [-47.8, -48.1, -74.0], "LAK": [-49.2, -49.6, -75.2], "HSE06": [-52.1, -52.3, -78.4]}}, {"nucleus": "¹¹⁵In of atom 11", "neighbours": "O at 2.09, 2.10, 2.12, 2.18 and 2.36 Å; nearest metal Ga at 2.89 Å", "from_the_defect_Å": 5.04, "in_the_perfect_film": "O at 2.08, 2.10, 2.14, 2.17 and 2.40 Å; nearest metal Ga at 2.91 Å", "moved_from_there_Å": 0.06, "spin_in_s,_p_and_d": {"r²SCAN": "0.006 0.002 0.001", "LAK": "0.006 0.003 0.001", "HSE06": "0.006 0.003 0.001"}, "isotropic_coupling_MHz": {"r²SCAN": 184, "LAK": 154, "HSE06": 160}, "principal_values_MHz": {"r²SCAN": [180, 181, 190], "LAK": [150, 151, 161], "HSE06": [156, 156, 166]}}, {"nucleus": "¹¹⁵In of atom 34", "neighbours": "O at 1.95, 2.03, 2.04 and 2.07 Å; nearest metal In at 3.12 Å", "from_the_defect_Å": 4.68, "in_the_perfect_film": "O at 1.98, 2.01, 2.03 and 2.05 Å; nearest metal In at 3.33 Å", "moved_from_there_Å": 0.15, "spin_in_s,_p_and_d": {"r²SCAN": "0.002 0.001 0.000", "LAK": "0.002 0.001 0.000", "HSE06": "0.002 0.001 0.000"}, "isotropic_coupling_MHz": {"r²SCAN": 59.5, "LAK": 46.0, "HSE06": 50.0}, "principal_values_MHz": {"r²SCAN": [58.2, 58.9, 61.5], "LAK": [44.6, 45.2, 48.0], "HSE06": [48.7, 49.2, 52.1]}}], "ESR_pattern's_standard_deviation_mT": {"whole": {"r²SCAN": 114.4, "LAK": 105.8, "HSE06": 121.7}, "without_the_nucleus_that_adds_most": {"r²SCAN": 51.9, "LAK": 50.9, "HSE06": 49.5}}, "run_times": ["r²SCAN single point with spin, and hyperfine couplings, in VASP (179 atoms): 1,246 s on 16 vCPUs (Intel Xeon).", "LAK single point with spin, and hyperfine couplings, in VASP (179 atoms): 3,813 s on 16 vCPUs (AMD EPYC).", "HSE06 single point with spin, and hyperfine couplings, in VASP (179 atoms): 4,171 s on 32 vCPUs (AMD EPYC)."]}